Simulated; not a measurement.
{"formula": "ZrSnTe4", "space_group": "Cmc2_1", "property": "Seebeck coefficient against doping and temperature", "of": {"carriers": "holes"}, "method": {"name": "Boltzmann equation at a constant relaxation time, on HSE06's bands with spin–orbit coupling, as our own script fitted them to its levels and r²SCAN's", "program": "The DFT code and BoltzTraP2 26.3.1", "known_error": "In our tests on 16 doped crystals with gaps under 1 eV in r²SCAN, it missed 66 measured coefficients by 20 μV/K in the median, and nine in ten by under 70. Our checks add no k-points between the lines that a note describes, so a value can occasionally be off by several times what they show, above all where many bands cross near an edge, as in a supercell."}, "notes": ["The undoped values hang on the gap, and the coefficient above all on the assumption that electrons and holes have the same relaxation time. At 300 K they hold only for a perfect crystal, since a real one's defects can outnumber so few carriers.", "Each mass is that of one parabolic band with as many holes and the same conductivity or Seebeck coefficient. Those are of the holes alone, and count the undoped crystal's own among them.", "The values without an axis are for grains of all orientations side by side.", "While one sign of carrier conducts, the coefficient depends on how the relaxation time changes with energy, and not on its length. The second set of values has scattering in proportion to the density of states, which in doped crystals missed measurements by more, nearly always falling short, and sometimes had the wrong sign.", "The highest power factor is sought among the dopings of 10¹⁷ to 10²¹ per cm³ that give the coefficient the carriers' own sign, and leave the Fermi level within 0.5 eV of the gap.", "Doping only moves the Fermi level in the static crystal's bands, which is crude at 10²¹ per cm³. Phonon drag and polarons are left out, and whether the crystal can be so doped or so heated isn't calculated."], "caution": "Some of these results are doubtful; see the notes after them.", "structure": {"cell": {"a": 4.075, "b": 16.439, "c": 11.46}, "sites": [["Zr", "4a", 0, 0.1497, 0], ["Sn", "4a", 0, 0.2754, 0.1899], ["Te", "4a", 0, 0.1099, 0.7364], ["Te", "4a", 0, 0.2256, 0.4306], ["Te", "4a", 0, 0.4, 0.6811], ["Te", "4a", 0, 0.4821, 0.4737]], "relaxed_in": "r²SCAN+rVV10", "starting_structure": "a calculated one, made by putting other elements into a structure from the Materials Project or the Crystallography Open Database and relaxing it with the learned potential PET-OMat"}, "values": {"net_doping_per_cm3": [1e+18, 1e+19, 1e+20, 1e+21], "seebeck_coefficient_microvolt_per_K": {"300 K": [364, 180, 59, null], "600 K": [398, 271, 112, 46], "900 K": [100, 276, 159, 68]}, "seebeck_coefficient_with_scattering_by_density_of_states_microvolt_per_K": {"300 K": [305, 127, 21, null], "600 K": [375, 205, 51, -16], "900 K": [243, 238, 84, -11]}, "seebeck_coefficient_by_axis_microvolt_per_K": {"a": {"300 K": [352, 173, 64, null], "600 K": [347, 273, 128, 85], "900 K": [-47, 254, 192, 112]}, "b": {"300 K": [375, 189, 66, null], "600 K": [393, 282, 120, 8], "900 K": [88, 278, 159, 20]}, "c": {"300 K": [367, 181, 54, null], "600 K": [427, 266, 101, 0], "900 K": [234, 289, 139, 11]}}, "conductivity_over_relaxation_time_1e18_per_ohm_m_s": {"300 K": [0.08, 0.77, 5.8, null], "600 K": [0.076, 0.66, 5.4, 25], "900 K": [0.31, 0.63, 4.7, 25]}, "conductivity_over_relaxation_time_by_axis_1e18_per_ohm_m_s": {"a": {"300 K": [0.07, 0.63, 4.7, null], "600 K": [0.066, 0.54, 4.5, 40], "900 K": [0.35, 0.58, 4.4, 40]}, "b": {"300 K": [0.037, 0.37, 3.2, null], "600 K": [0.039, 0.34, 3.0, 12], "900 K": [0.17, 0.34, 2.7, 11]}, "c": {"300 K": [0.13, 1.3, 9.6, null], "600 K": [0.12, 1.1, 8.5, 24], "900 K": [0.4, 0.98, 7.2, 23]}}, "undoped_seebeck_coefficient_microvolt_per_K": {"300 K": 100, "600 K": 48, "900 K": 43}, "undoped_seebeck_coefficient_with_scattering_by_density_of_states_microvolt_per_K": {"300 K": 550, "600 K": 313, "900 K": 226}, "undoped_seebeck_coefficient_by_axis_microvolt_per_K": {"a": {"300 K": -187, "600 K": -163, "900 K": -113}, "b": {"300 K": -138, "600 K": -21, "900 K": 30}, "c": {"300 K": 466, "600 K": 270, "900 K": 199}}, "undoped_conductivity_over_relaxation_time_1e18_per_ohm_m_s": {"300 K": 9.7e-05, "600 K": 0.033, "900 K": 0.29}, "undoped_conductivity_over_relaxation_time_by_axis_1e18_per_ohm_m_s": {"a": {"300 K": 0.00011, "600 K": 0.038, "900 K": 0.35}, "b": {"300 K": 5.7e-05, "600 K": 0.019, "900 K": 0.17}, "c": {"300 K": 0.00012, "600 K": 0.042, "900 K": 0.36}}, "undoped_carriers_of_each_sign_per_cm3": {"300 K": 690000000000000.0, "600 K": 2.9e+17, "900 K": 3.1e+18}, "fermi_level_below_the_valence_band_top_eV": {"300 K": [-0.04, 0.03, 0.17, null], "600 K": [-0.15, -0.02, 0.15, 0.49], "900 K": [-0.18, -0.1, 0.12, 0.48]}, "conductivity_mass_in_electron_masses": {"300 K": [0.35, 0.37, 0.48, null], "600 K": [0.42, 0.43, 0.53, 1.1], "900 K": [0.5, 0.51, 0.59, 1.1]}, "seebeck_mass_in_electron_masses": {"300 K": [0.37, 0.38, 0.43, null], "600 K": [0.4, 0.4, 0.44, 0.77], "900 K": [0.44, 0.44, 0.48, 0.77]}, "highest_power_factor_over_relaxation_time_1e10_W_per_m_K2_s": {"300 K": 2.6, "600 K": 6.9, "900 K": 12}, "doping_at_that_power_factor_per_cm3": {"300 K": 2e+19, "600 K": 6e+19, "900 K": 1e+20}, "seebeck_coefficient_at_that_power_factor_microvolt_per_K": {"300 K": 139, "600 K": 140, "900 K": 138}, "gap_of_these_bands_eV": 0.5}, "ground_state": {"method": "r²SCAN+rVV10", "program": "dft", "energy_above_hull_meV_per_atom": 5, "magnetic_order": "none"}, "notes_on_the_results": {"notes": ["The bands are r²SCAN's, corrected by a fit to HSE06's own levels at 36 k-points. Near the edges the fit misses a point that is left out of it by about 2 meV, on average.", "The bands have a gap of 0.50 eV, against a gap of 0.28 eV in r²SCAN with spin–orbit coupling. HSE06 was made self-consistent on a thin k-mesh, which can widen a narrow gap by about 0.05 eV.", "Within 0.3 eV of their top, the valence bands have maxima at a point near k = (0.03, 0.99, 0) (2 valleys, in one spin–orbit branch). Here k is in the reciprocal axes of the conventional cell. Valleys with a barrier of under 15 meV between them count as one. Where the coupling parts the spins, a valley that is named for a point may lie beside it. Where two bands cross, the interpolation can make the crossing look like a valley.", "The sums count the calculated bands' states within 1.2 eV of the band edges, with BoltzTraP2's limit on the Fermi function's argument (fd._FD_XMAX) set to 60. For the second set, our script finds the mean squared velocity at each energy in bins of 0.005 meV, on up to eight randomly shifted k-meshes.", "BoltzTraP2 interpolated the bands from 349 k-points that symmetry leaves distinct, and misses further points near the edges by about 3 meV. The crystal's lattice planes lie up to 11.5 Å apart, so each k-point near a band edge was put on a line of 12 across the zone, at right angles to those planes. As a check, the sums were repeated with lines of half as many, and with a Fourier series that is smoother from one line to the next, each time with other random shifts. That changes the given tables of Seebeck coefficients and conductivities by 5% or less, with a coefficient's size taken as at least 86 μV/K and at most 500.", "The undoped crystal's own electrons and holes change the coefficient by 10 μV/K or more up to 10¹⁸ per cm³ at 600 K and up to 10¹⁹ at 900 K, and the second set's often at heavier doping and lower temperature too. Those values hang on the gap, and on giving electrons and holes the same relaxation time.", "A null Seebeck coefficient at one doping is where the Fermi level would lie over 0.5 eV beyond the gap, which wasn't calculated.", "The remaining notes are on the crystal's structure and ground state.", "In r²SCAN+rVV10, a gap as narrow as this crystal's is often half the real one, or less."]}, "run_times": {"this_property": ["r²SCAN single point, 2 runs (12 atoms): 15 s (24 k-points) and 17 s (120 k-points) on 4 vCPUs.", "r²SCAN single point with band energies, 2 runs (12 atoms, 81 k-points): 40 s (bands at 8 k-points) and 41 s (bands at 72 k-points) on 4 vCPUs (Intel Xeon).", "r²SCAN+SOC single point with band energies, 5 runs (12 atoms, 81 k-points): from 26 s (bands at 28 k-points) to 73 s (bands at 64 k-points) on 16 vCPUs (AMD EPYC), summing to 3.7 min.", "Gaussian-process model of a hybrid's correction to the bands, 3 runs: 2 to 3 s each on 4 vCPUs (AMD EPYC), summing to 7 s.", "HSE06+SOC single point with band energies, 3 runs (12 atoms, 10 k-points, light settings): from 2.1 min (bands at 9 k-points) to 6.6 min (bands at 12 k-points) on 32 vCPUs, summing to 13 min.", "r²SCAN+SOC single point with band energies, 3 runs (12 atoms, 81 k-points): from 2.3 min (bands at 65 k-points) to 3.0 min (bands at 66 k-points) on 16 vCPUs (Intel Xeon), summing to 7.8 min.", "BoltzTraP2, band interpolation and Boltzmann transport, 3 runs (12 atoms, 18 bands): from 11 s (290 irreducible k-points) to 20 s (349 irreducible k-points) on 4 vCPUs (AMD EPYC), summing to 46 s.", "BoltzTraP2, band interpolation and search for valleys (12 atoms, 18 bands, 158 irreducible k-points): 3 s on 4 vCPUs (AMD EPYC).", "Together these used 10 vCPU-hours."]}}